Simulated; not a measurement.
{"series": "Al(CH3O)Cl* → AlCl* + CH3O*, on the clean faces of conductors", "what_changes": "the face", "about": "These values are gathered from the members' own records, and the series may have further members that aren't given here. A pair of members is compared in the methods that have both. The methods disagree on it if two put it in opposite orders, each by more than any stated margin, and it's otherwise too close to tell if one is within that margin. Signs are counted likewise. A percentage is null where the mean size is within the margin. Agreement between methods doesn't show that they're right.", "quantities": [{"quantity": "the reaction's energy, in eV", "methods_and_checks": ["Plane-wave PAW DFT. rev-vdW-DF2 made the structures and vibrations, from starts that learned potentials proposed, and r²SCAN+rVV10, optB88-vdW and RPBE are single points on those structures. optB88-vdW is close kin to rev-vdW-DF2, so their agreement shows little, and RPBE has no dispersion, so it binds large fragments too weakly. A star marks what is adsorbed. Each fragment is alone in its cell on a clean face, where a film that grows is crowded and rough. Energies are electronic, with no zero-point energy unless they say so. Against 9 binding energies of H, O and small molecules on Ru, Rh and Ir, derived from measurements, the mean absolute error was 0.33 eV (29% of the mean size) in rev-vdW-DF2, 0.49 (43%) in r²SCAN+rVV10, 0.33 (29%) in optB88-vdW and 0.29 (25%) in RPBE. In rev-vdW-DF2, all of them were too strong. RPBE's error is mostly that of NH₃ and two alkanes, which it binds too weakly or not at all. In rev-vdW-DF2, 7 differences between them of over 0.2 eV (0.61 on average) were 25% off, and 100% had the right sign. So rev-vdW-DF2 missed our pass mark (0.2 eV and 25%, with differences under 50% off and 85% right in sign). Trends between faces are barely tested. No measured case had a halogen, a precursor or a large ligand, or was on Mo or a compound. In all 26 whole reactions that were checked against tabulated enthalpies (of metal halides, carbonyls and RuO₄), all four methods put the way from the gaseous precursor to the film too far uphill, by a mean 1.6 to 1.9 eV a molecule (47% to 57% of the mean size). Their spread doesn't show this error, and how it's shared among the steps is unknown."], "members": [{"member": "Al₃Ta(110)", "rev-vdW-DF2": 0.73, "r²SCAN+rVV10": 0.85, "optB88-vdW": 0.73, "RPBE": 0.73}, {"member": "D0₂₃-ZrAl₃(110)", "rev-vdW-DF2": 0.35, "r²SCAN+rVV10": 0.29, "optB88-vdW": 0.39, "RPBE": 0.3}], "agreement": {"margin": 0.05, "all methods but RPBE": {"on_each_member's_sign": {"agree": 2, "disagree": 0}, "on_each_pair's_order": {"agree": 1, "disagree": 0}}, "all methods": {"on_each_member's_sign": {"agree": 2, "disagree": 0}, "on_each_pair's_order": {"agree": 1, "disagree": 0}}, "r²SCAN+rVV10 against rev-vdW-DF2": {"on_each_member's_sign": {"agree": 2, "disagree": 0}, "on_each_pair's_order": {"agree": 1, "disagree": 0}, "mean_difference": 0.03, "mean_absolute_difference_as_percent_of_the_mean_size": 16.7, "mean_absolute_difference_in_changes_between_members_as_percent_of_their_mean_size": 47.4}, "optB88-vdW against rev-vdW-DF2": {"on_each_member's_sign": {"agree": 2, "disagree": 0}, "on_each_pair's_order": {"agree": 1, "disagree": 0}, "mean_difference": 0.02, "mean_absolute_difference_as_percent_of_the_mean_size": 3.7, "mean_absolute_difference_in_changes_between_members_as_percent_of_their_mean_size": 10.5}, "RPBE against rev-vdW-DF2": {"on_each_member's_sign": {"agree": 2, "disagree": 0}, "on_each_pair's_order": {"agree": 1, "disagree": 0}, "mean_difference": -0.025, "mean_absolute_difference_as_percent_of_the_mean_size": 4.6, "mean_absolute_difference_in_changes_between_members_as_percent_of_their_mean_size": 13.2}}}, {"quantity": "the barrier, as the rise from the reactants to the highest of them, the top and the products, in eV", "methods_and_checks": ["Plane-wave PAW DFT. rev-vdW-DF2 made the structures and vibrations, from starts that learned potentials proposed, and r²SCAN+rVV10, optB88-vdW and RPBE are single points on those structures. optB88-vdW is close kin to rev-vdW-DF2, so their agreement shows little, and RPBE has no dispersion, so it binds large fragments too weakly. A star marks what is adsorbed. Each fragment is alone in its cell on a clean face, where a film that grows is crowded and rough. Energies are electronic, with no zero-point energy unless they say so. Against 15 barriers of small molecules on Ru, Rh, Ir and NiAl, derived from measurements (three are those of functionals that match molecular beams, one of them RPBE), the mean absolute error was 0.41 eV (46% of the mean size) in rev-vdW-DF2, 0.50 (55%) in r²SCAN+rVV10, 0.35 (39%) in optB88-vdW and 0.16 (18%) in RPBE. On average rev-vdW-DF2 put the 7 from the gas 0.56 eV (77%) too low, the 5 splittings on the surface 0.29 eV (31%) too low and the 3 recombinations 0.28 eV (22%) too high. In rev-vdW-DF2, 29 differences between them of over 0.2 eV (0.87 on average) were 58% off, and 86% had the right sign. So rev-vdW-DF2 missed our pass mark (0.2 eV and 25%, with differences under 50% off and 85% right in sign). RPBE met it. Trends between faces are barely tested. No measured case had a halogen, a precursor or a large ligand, or was on Mo or a silicide. In all 26 whole reactions that were checked against tabulated enthalpies (of metal halides, carbonyls and RuO₄), all four methods put the way from the gaseous precursor to the film too far uphill, by a mean 1.6 to 1.9 eV a molecule (47% to 57% of the mean size). Their spread doesn't show this error, and how it's shared among the steps is unknown."], "members": [{"member": "Al₃Ta(110)", "note": "On a rigid slab the saddle has no imaginary mode, so its lowest one is left out of the rates.", "rev-vdW-DF2": 0.77, "r²SCAN+rVV10": 0.85, "optB88-vdW": 0.78, "RPBE": 0.78}, {"member": "D0₂₃-ZrAl₃(110)", "rev-vdW-DF2": 0.66, "r²SCAN+rVV10": 0.69, "optB88-vdW": 0.69, "RPBE": 0.74}], "agreement": {"margin": 0.05, "all methods but RPBE": {"on_each_member's_sign": {"agree": 2, "disagree": 0}, "on_each_pair's_order": {"agree": 1, "disagree": 0}}, "all methods": {"on_each_member's_sign": {"agree": 2, "disagree": 0}, "on_each_pair's_order": {"agree": 0, "disagree": 0, "too_close_to_tell": 1}}, "r²SCAN+rVV10 against rev-vdW-DF2": {"on_each_member's_sign": {"agree": 2, "disagree": 0}, "on_each_pair's_order": {"agree": 1, "disagree": 0}, "mean_difference": 0.055, "mean_absolute_difference_as_percent_of_the_mean_size": 7.7, "mean_absolute_difference_in_changes_between_members_as_percent_of_their_mean_size": 45.5}, "optB88-vdW against rev-vdW-DF2": {"on_each_member's_sign": {"agree": 2, "disagree": 0}, "on_each_pair's_order": {"agree": 1, "disagree": 0}, "mean_difference": 0.02, "mean_absolute_difference_as_percent_of_the_mean_size": 2.8, "mean_absolute_difference_in_changes_between_members_as_percent_of_their_mean_size": 18.2}, "RPBE against rev-vdW-DF2": {"on_each_member's_sign": {"agree": 2, "disagree": 0}, "on_each_pair's_order": {"agree": 0, "disagree": 0, "too_close_to_tell": 1}, "mean_difference": 0.045, "mean_absolute_difference_as_percent_of_the_mean_size": 6.3, "mean_absolute_difference_in_changes_between_members_as_percent_of_their_mean_size": 63.6}}}]}